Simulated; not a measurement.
{"formula": "La2YCu2", "space_group": "P4/mbm", "property": "plasma frequency and Fermi velocity", "method": {"name": "r²SCAN", "program": "The DFT code and BoltzTraP2 26.3.1", "known_error": "In our tests on 28 metals, its plasma frequencies missed the measured ones by 13% in the median and were mostly too high, most of all in the magnets Fe and FeSn, at 1.7 and 2.6 times the measured."}, "notes": ["BoltzTraP2 interpolated the bands from 540 irreducible k-points. The sums over the Fermi surface are at 300 K, without spin–orbit coupling. The plasma frequency is Drude's, unscreened. All electrons are taken to have one mean free path λ, which isn't calculated. Correlations that make electrons heavier are left out."], "structure": {"cell": {"a": 8.196, "c": 3.88}, "sites": [["La", "4g", 0.1664, 0.6664, 0], ["Y", "2b", 0, 0, 0.5], ["Cu", "4h", 0.3792, 0.8792, 0.5]], "relaxed_in": "r²SCAN", "starting_structure": "a calculated one from the Alexandria database"}, "values": {"plasma_frequency_eV": 2.92, "rms_fermi_velocity_1e5_m_per_s": 2.98, "resistivity_times_mean_free_path_1e-16_ohm_m2": 18.3, "lowest_plasma_frequency_eV": 2.89, "highest_plasma_frequency_eV": 2.94, "resistivity_times_mean_free_path_along_best_axis_1e-16_ohm_m2": 17.7, "resistivity_times_mean_free_path_along_worst_axis_1e-16_ohm_m2": 18.7}, "ground_state": {"method": "r²SCAN", "program": "dft", "energy_above_hull_meV_per_atom": 78, "magnetic_order": "none"}, "notes_on_the_results": {"notes": ["The plasma frequency is 2.94 eV in the ab plane and 2.89 along c, with a root mean square of 2.92. On their own k-mesh, these sums have 0.96 states per eV and atom at the Fermi level.", "The resistivity times λ is 18.7 × 10⁻¹⁶ Ω m² in the ab plane and 17.7 along c, with a harmonic mean of 18.3."]}, "run_times": {"this_property": ["r²SCAN single point with band energies (10 atoms, 160 k-points, bands at 42 k-points): 20 s on 4 vCPUs (AMD EPYC).", "r²SCAN single point with band energies, 6 runs (10 atoms, 160 k-points): from 11 s (bands at 96 k-points) to 23 s (bands at 540 k-points) on 16 vCPUs (AMD EPYC), summing to 1.8 min.", "BoltzTraP2, band interpolation and Boltzmann transport, 4 runs (10 atoms): from 3 s (9 bands, 42 irreducible k-points) to 7 s (11 bands, 540 irreducible k-points) on 4 vCPUs (AMD EPYC), summing to 17 s.", "Together these used 32 vCPU-minutes."]}}